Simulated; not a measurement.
{"formula": "Y2Fe2B2C", "space_group": "C2/m", "property": "altermagnetism and spin splitting", "method": {"name": "r²SCAN", "program": "dft", "known_error": "Its classing of a given order agreed with a second analysis for all 137 antiferromagnets in our tests, so it is as sure as the calculated order and structure."}, "notes": ["The remaining notes are on the crystal's structure and ground state.", "r²SCAN puts the magnetic metals Cr, Fe and Co too low in energy beside many of their compounds, so one that has been made can seem unstable, most of all where that element is among its competing phases."], "caution": "The crystal's structure or ground state is in some doubt; see the notes after the results.", "values": {"is_altermagnet": false, "largest_spin_moment_within_a_sphere_μB": 0.63}, "structure": {"cell": {"a": 10.178, "b": 3.564, "c": 6.401, "beta": 126.37}, "sites": [["Y", "4i", 0.4385, 0, 0.6866], ["Fe", "4i", 0.2029, 0, 0.0931], ["B", "4i", 0.1962, 0, 0.7683], ["C", "2a", 0, 0, 0]], "relaxed_in": "r²SCAN", "starting_structure": "a calculated one, made by putting other elements into a structure from the Materials Project or the Crystallography Open Database and relaxing it with the learned potential PET-OMat"}, "ground_state": {"method": "r²SCAN", "program": "dft", "energy_above_hull_meV_per_atom": 45, "magnetic_order": "antiferromagnetic"}, "notes_on_the_results": {"notes": ["In the calculated order, spins are parallel out to 2.62 Å, and opposed in 1/3 of the Fe–Fe pairs at 3.56 Å and in all at 5.03 Å. The real crystal's pattern can be another.", "It isn't an altermagnet, since a translation takes one spin's atoms to the other's, which makes the two spins' bands the same at every k-point. None of the orders that were searched is one.", "The remaining notes are on the crystal's structure and ground state.", "DFT often gives a metal weak moments that the real one lacks, so this one's may not be real."]}}